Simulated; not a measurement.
{"property": "core-level binding energies and their shifts (XPS)", "surface": "bare Ru(0001)", "species": "Ru(chd)(CO)3 (tricarbonyl(1,3-cyclohexadiene)ruthenium), adsorbed whole. Its Ru is bonded to 2 Ru of the surface; 3 of its C are each bonded to 3 Ru of the surface; 3 of its O are each bonded to 1 Ru of the surface.", "structure_from": "r²SCAN+rVV10 in our DFT code relaxed it, after a search with a learned potential. It's the lowest structure found in which the adsorbate stays whole, but the search also met a lower product of a reaction. In that functional it lies at -4.23 eV from the clean slab and the free adsorbate.", "series": ["Core levels after adsorption of compounds of Ru on bare Ru(0001), changing the ligands", "Core levels after adsorption of Ru(chd)(CO)3 on the close-packed faces of bare metals, changing the metal", "Core levels after adsorption of Ru(chd)(CO)3 on the metals, nitrides and oxides that meet in selective deposition, changing the surface", "Core levels after adsorption of Ru(chd)(CO)3 on Ru(0001), changing how the surface is ended"], "slab": "The slab was cut from the bulk crystal, with 4 atomic layers. The lowest 2 are held at the bulk's places. Here its cell has 65 Ru, 9 C, 8 H and 3 O in all, on 1.01 nm², which makes 0.99 of the added species per nm².", "definition": "A binding energy is the energy that takes one electron out of that atom's core shell, with the other electrons relaxed and the nuclei held, as in the main line of an X-ray photoelectron spectrum (XPS). It counts from the Fermi level. For a shift from a gas, the clean face's work function is added. A shift is this line less the other, so that a positive one is a higher binding energy. Its initial-state part is the change in the depth of the shell's Kohn–Sham level without a hole, and its final-state part is the rest, which is negative where the hole is better screened. Satellites, multiplets and vibrations are left out.", "method": "Plane-wave PAW DFT in VASP 6.6.1, in r²SCAN, RPBE and PBEsol, all on that one structure, with a cutoff of 450 eV, real-space projectors, Gaussian smearing of 0.15 eV, a shifted 3×3 mesh, and the Coulomb kernel cut off across the vacuum. The PAW files are Ru, C, H and O. Each energy is the difference of two self-consistent total energies, with and without the hole (ΔSCF). The hole is spherical and has no spin, and the rest of the core is frozen. The runs have no spin. The electron goes to the Fermi level. Our own classical correction, for a charge and its mirror image with the calculated dipole, takes out the repulsion of the hole's periodic images. Charges are Bader's, from critic2, and count the hole's own. They're only a rough guide to a shift, since a hole makes its atom's basin swell, and the border between two atoms of one element moves easily. So a species' gain of Bader electrons overstates what the hole draws from the slab, most of all where its atom is bonded to the surface. A bond here is a distance within about 0.4 Å of the sum of two covalent radii.", "scale": "The calculation gives only differences, so each functional is made to match one measured line of each element, which no shift depends on: Ru 3d5/2 at 280 eV from the Fermi level in ruthenium (as given by the X-Ray Data Booklet); O 1s at 539.9 eV in H2O gas (as given by Ozaki et al., 2016); C 1s at 290.84 eV in CH4 gas (as given by Wang and Chong, 2025).", "known_errors": "Our lab check was on faces of metals, clean and with atoms or small molecules. r²SCAN missed 19 measured shifts of the substrate's own top atoms by 0.07 eV on average, or 20% of their mean size (RPBE by 0.06 eV and PBEsol by 0.06 eV), and by 0.1 at most, and had the right sign in 15 of the 15 of 0.2 eV or more. It missed 34 binding energies by 0.20 eV on average, or 0.05% (RPBE by 0.26 eV and PBEsol by 0.27 eV), and by 0.7 at most. In a change of those from one species or surface to another it missed by 0.29 eV, or 23% of the changes' mean size. That met our own marks. It had no case like this one, with such a species on this sort of substrate, so these values' errors may be larger. A transition metal's own line in a compound is less sure: r²SCAN missed 6 measured shifts of Ti, Cr, Fe and Co between gases by 0.45 eV on average, or 18% (HSE06 by 0.30 eV). On the molecules by which we chose the PAW files, r²SCAN's shifts differed on average from those of all-electron PySCF, whose whole core relaxes, by 0.34 eV for Ru (5%; 3 molecules; 0.07 eV in the final-state part alone), 0.03 eV for O (2%; 8 molecules; 0.05 eV in the final-state part alone) and 0.05 eV for C (1%; 10 molecules; 0.03 eV in the final-state part alone). In tests on Al, Cu or Ru, a line moved by 0.02 eV on average and 0.07 at most with the holes twice as far apart, at the same coverage (6 holes, in PBEsol); by 0.01 eV on average and 0.02 at most with a finer k-mesh (6 holes, in PBEsol); by 0.04 eV on average and 0.14 at most with a cutoff of 600 eV and exact projectors (6 holes, in r²SCAN). At the top of a tall species the holes' distance moved one by 0.11 eV. No thicker slab of a metal was tested. No shift of a surface species from a free molecule was checked against measurements, and such a one also has the error of the face's vacuum level. The lines are for this coverage, and include the field of the species in the other cells. In three PBEsol tests outside metals, a quarter of the coverage moved a line by 0.14 to 0.37 eV, or 14 to 27% of the species' change to the vacuum level. A line also depends on its structure: bonds 0.02 Å shorter moved one molecule's Hf 4f by 0.22 eV.", "substrate": {"about": "Its own lines are of a hole in a supercell of 96 atoms of the bulk crystal, at the slab's calculated lattice. The scales' crystals have lattices of their own, so even a pure metal's line can differ a little from the one that sets its scale.", "binding_energy_eV": {"Ru 3d5/2": {"r²SCAN": 279.99, "RPBE": 280.0, "PBEsol": 279.99}}, "clean_face's_work_function_eV": {"r²SCAN": 5.05, "RPBE": 4.87, "PBEsol": 5.17}, "work_function_with_the_species_in_r²SCAN_eV": 4.17}, "lines": [{"line": "Ru 3d5/2", "atom": "Ru1", "which_is": "Ru in Ru(chd)(CO)3, bonded to 7 C, and to 2 Ru of the surface", "atoms_like_it_with_itself": 1, "bond_lengths_ang": {"C": "1.95 to 2.25", "surface Ru": [2.76, 2.77]}, "height_over_the_clean_face's_outermost_heavy_atom_ang": 2.4, "binding_energy_eV": {"r²SCAN": 280.6, "RPBE": 280.58, "PBEsol": 280.5}, "shifts": [{"from": "the substrate's own line", "eV": {"r²SCAN": 0.61, "RPBE": 0.59, "PBEsol": 0.51}, "initial-state_part_in_r²SCAN_eV": 0.09, "final-state_part_in_r²SCAN_eV": 0.52}, {"from": "free Ru(chd)(CO)3's Ru bonded to 7 C", "eV": {"r²SCAN": -1.76, "RPBE": -1.78, "PBEsol": -1.56}, "initial-state_part_in_r²SCAN_eV": 0.65, "final-state_part_in_r²SCAN_eV": -2.41}], "in_r²SCAN": {"bader_charge_without_and_with_the_hole_e": [0.67, 0.27], "species'_gain_of_bader_electrons_with_the_hole": 0.93, "correction_for_the_hole's_images_already_included_eV": -0.01}}, {"line": "O 1s", "atom": "O2", "which_is": "O in Ru(chd)(CO)3, bonded to C, and to Ru of the surface", "atoms_like_it_with_itself": 3, "bond_lengths_ang": {"C": [1.25], "surface Ru": [2.14]}, "height_over_the_clean_face's_outermost_heavy_atom_ang": 2.1, "binding_energy_eV": {"r²SCAN": 530.87, "RPBE": 530.89, "PBEsol": 531.03}, "shifts": [{"from": "free Ru(chd)(CO)3's O bonded to C", "eV": {"r²SCAN": -3.26, "RPBE": -3.25, "PBEsol": -2.99}, "initial-state_part_in_r²SCAN_eV": -0.23, "final-state_part_in_r²SCAN_eV": -3.03}], "in_r²SCAN": {"bader_charge_without_and_with_the_hole_e": [-1.13, -0.75], "species'_gain_of_bader_electrons_with_the_hole": 0.84, "range_of_the_like_atoms'_initial-state_shifts_from_this_one_eV": [-0.02, 0.11], "correction_for_the_hole's_images_already_included_eV": 0.0}}, {"line": "C 1s", "atom": "C3", "which_is": "C in Ru(chd)(CO)3, bonded to O and Ru, and to 3 Ru of the surface", "atoms_like_it_with_itself": 3, "bond_lengths_ang": {"O": [1.25], "Ru": [1.99], "surface Ru": [2.13, 2.19, 2.31]}, "height_over_the_clean_face's_outermost_heavy_atom_ang": 1.6, "binding_energy_eV": {"r²SCAN": 285.38, "RPBE": 285.38, "PBEsol": 285.58}, "shifts": [{"from": "free Ru(chd)(CO)3's C bonded to O and Ru", "eV": {"r²SCAN": -2.62, "RPBE": -2.49, "PBEsol": -2.28}, "initial-state_part_in_r²SCAN_eV": 0.54, "final-state_part_in_r²SCAN_eV": -3.16}], "in_r²SCAN": {"bader_charge_without_and_with_the_hole_e": [0.43, -0.26], "species'_gain_of_bader_electrons_with_the_hole": 1.07, "range_of_the_like_atoms'_initial-state_shifts_from_this_one_eV": [-0.02, 0.08], "correction_for_the_hole's_images_already_included_eV": 0.0}}, {"line": "C 1s", "atom": "C4", "which_is": "C in Ru(chd)(CO)3, bonded to H, 2 C and Ru", "atoms_like_it_with_itself": 4, "bond_lengths_ang": {"H": [1.09], "C": [1.42, 1.51], "Ru": [2.25]}, "height_over_the_clean_face's_outermost_heavy_atom_ang": 4.1, "doubt": "The hole draws much of an electron from the slab, although it lies over 4 Å above the surface. That state may be weak in a spectrum, whose main line would then lie higher.", "binding_energy_eV": {"r²SCAN": 283.92, "RPBE": 283.99, "PBEsol": 284.09}, "shifts": [{"from": "free Ru(chd)(CO)3's C bonded to H, 2 C and Ru (the one at 290.13 eV in r²SCAN, 1.43, 1.51 and 2.22 Å from its heavy neighbours)", "eV": {"r²SCAN": -1.16, "RPBE": -1.21, "PBEsol": -1.04}, "initial-state_part_in_r²SCAN_eV": 0.86, "final-state_part_in_r²SCAN_eV": -2.02}], "in_r²SCAN": {"bader_charge_without_and_with_the_hole_e": [-0.1, -1.16], "species'_gain_of_bader_electrons_with_the_hole": 0.82, "range_of_the_like_atoms'_initial-state_shifts_from_this_one_eV": [-0.02, 0.31], "correction_for_the_hole's_images_already_included_eV": -0.05}}, {"line": "C 1s", "atom": "C5", "which_is": "C in Ru(chd)(CO)3, bonded to 2 H and 2 C", "atoms_like_it_with_itself": 2, "bond_lengths_ang": {"H": [1.09, 1.1], "C": [1.51, 1.53]}, "height_over_the_clean_face's_outermost_heavy_atom_ang": 4.8, "doubt": "The hole draws much of an electron from the slab, although it lies over 4 Å above the surface. That state may be weak in a spectrum, whose main line would then lie higher.", "binding_energy_eV": {"r²SCAN": 284.68, "RPBE": 284.75, "PBEsol": 284.73}, "shifts": [{"from": "free Ru(chd)(CO)3's C bonded to 2 H and 2 C", "eV": {"r²SCAN": -0.87, "RPBE": -0.91, "PBEsol": -0.75}, "initial-state_part_in_r²SCAN_eV": 0.65, "final-state_part_in_r²SCAN_eV": -1.52}], "in_r²SCAN": {"bader_charge_without_and_with_the_hole_e": [0.06, -1.07], "species'_gain_of_bader_electrons_with_the_hole": 0.74, "correction_for_the_hole's_images_already_included_eV": -0.17}}, {"line": "Ru 3d5/2", "atom": "Ru6", "which_is": "surface Ru bonded to 9 Ru, and to 2 C and Ru of the species", "atoms_like_it_with_itself": 2, "bond_lengths_ang": {"Ru": "2.68 to 2.79", "species C": [2.25, 2.35], "species Ru": [2.77]}, "height_over_the_clean_face's_outermost_heavy_atom_ang": 0.2, "binding_energy_eV": {"r²SCAN": 279.68, "RPBE": 279.71, "PBEsol": 279.72}, "shifts": [{"from": "the substrate's own line", "eV": {"r²SCAN": -0.32, "RPBE": -0.29, "PBEsol": -0.27}, "initial-state_part_in_r²SCAN_eV": -0.28, "final-state_part_in_r²SCAN_eV": -0.04}], "in_r²SCAN": {"bader_charge_without_and_with_the_hole_e": [0.12, -0.17], "correction_for_the_hole's_images_already_included_eV": 0.0}}, {"line": "Ru 3d5/2", "atom": "Ru7", "which_is": "surface Ru bonded to 9 Ru, and to O and C of the species", "atoms_like_it_with_itself": 3, "bond_lengths_ang": {"Ru": "2.55 to 2.77", "species O": [2.13], "species C": [2.13]}, "height_over_the_clean_face's_outermost_heavy_atom_ang": 0.0, "binding_energy_eV": {"r²SCAN": 279.94, "RPBE": 279.94, "PBEsol": 279.95}, "shifts": [{"from": "the substrate's own line", "eV": {"r²SCAN": -0.06, "RPBE": -0.06, "PBEsol": -0.05}, "initial-state_part_in_r²SCAN_eV": -0.06, "final-state_part_in_r²SCAN_eV": 0.0}], "in_r²SCAN": {"bader_charge_without_and_with_the_hole_e": [0.19, -0.12], "correction_for_the_hole's_images_already_included_eV": 0.0}}, {"line": "Ru 3d5/2", "atom": "Ru8", "which_is": "surface Ru bonded to 9 Ru, and to 2 C of the species", "atoms_like_it_with_itself": 1, "bond_lengths_ang": {"Ru": "2.68 to 2.81", "species C": [2.19, 2.2]}, "height_over_the_clean_face's_outermost_heavy_atom_ang": 0.2, "binding_energy_eV": {"r²SCAN": 279.75, "RPBE": 279.78, "PBEsol": 279.78}, "shifts": [{"from": "the substrate's own line", "eV": {"r²SCAN": -0.24, "RPBE": -0.22, "PBEsol": -0.21}, "initial-state_part_in_r²SCAN_eV": -0.22, "final-state_part_in_r²SCAN_eV": -0.02}], "in_r²SCAN": {"bader_charge_without_and_with_the_hole_e": [0.15, -0.14], "correction_for_the_hole's_images_already_included_eV": 0.0}}], "agreement_of_the_functionals": {"shifts_whose_sign_they_agree_on": 8, "shifts_whose_sign_they_disagree_on": 0, "other_shifts_within_0.1_eV_of_zero_in_one_or_more": 1, "their_mean_span": "0.15 eV, or 12% of the shifts' mean size"}, "clean_face's_top_atoms'_binding_energies_in_r²SCAN_eV": ["Ru bonded to 9 Ru, 0.0 Å deep: 279.65", "Ru bonded to 12 Ru, 2.0 Å deep: 280.16"], "structure": {"about": "In Å, with z along the outward normal. The atoms with lines are numbered, and the rest of the species and the slab's nearest atoms follow.", "cell_ang": [[10.788, 0.0, 0.0], [-5.394, 9.343, 0.0], [0.0, 0.0, 23.0]], "atoms": ["Ru1 0.00 0.00 0.00", "O2 2.60 -1.42 -0.31", "C3 1.63 -0.82 -0.81", "C4 0.21 -1.42 1.73", "C5 -1.95 -0.32 2.40", "Ru6 -1.37 0.82 -2.26", "Ru7 0.01 3.21 -2.44", "Ru8 1.42 0.84 -2.22", "C -1.13 -1.62 2.39", "C 0.96 -0.23 1.94", "C 0.20 0.97 1.94", "C -1.20 0.80 1.72", "H -2.17 0.00 3.43", "H -2.90 -0.47 1.90", "H -0.96 -1.98 3.41", "H -1.68 -2.41 1.87", "H 0.77 -2.31 1.49", "H 2.04 -0.22 1.96", "H 0.67 1.94 1.95", "H -1.77 1.69 1.48", "C -1.53 -0.96 -0.74", "O -2.54 -1.54 -0.31", "C 0.04 1.82 -0.82", "O 0.00 2.97 -0.32", "Ru 2.77 -1.57 -2.44", "Ru -2.73 -1.56 -2.44", "Ru 0.00 -1.58 -2.26", "Ru -1.33 3.92 -4.49", "Ru 1.38 3.92 -4.48", "Ru 0.02 1.55 -4.47", "Ru -1.33 5.48 -2.46", "Ru 1.36 5.47 -2.46", "Ru -2.67 1.58 -4.48", "Ru 4.10 0.83 -2.44", "Ru 2.75 3.15 -2.44", "Ru -4.05 0.82 -2.44", "Ru 2.71 1.58 -4.48", "Ru -1.30 -0.74 -4.47", "Ru -2.71 3.15 -2.45", "Ru 1.35 -0.74 -4.48", "Ru 4.07 5.44 -2.44", "Ru -4.04 5.44 -2.45", "Ru -5.38 -1.53 -2.46"]}, "run_times": ["the ground state of a slab in VASP, in PBEsol and then RPBE and then r²SCAN (85 atoms): 2,026 s on 16 vCPUs (AMD EPYC).", "a core hole of a slab in VASP, in PBEsol and then RPBE and then r²SCAN, 8 runs (85 atoms): 1,262 to 4,293 s each on 16 vCPUs (AMD EPYC, Intel Xeon)."]}